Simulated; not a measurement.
{"formula": "Sn2TeBr2", "space_group": "R-3m", "property": "one free layer's structure and bands, and the energy to peel it off the crystal", "method": {"name": "r²SCAN+rVV10, with HSE06 for the gap that is marked so", "program": "dft", "known_error": "In our tests its exfoliation energies lay within the wide scatter of measurements for three crystals and 35% under the one measurement for a fourth, the gaps of 11 monolayers were on average a fifth narrower than tunnelling spectra give on a substrate (which itself narrows them), and the ionisation energies of three dichalcogenides were within 0.15 eV of the usual values on a substrate, so that with the narrow gaps their affinities came out 0.4 to 0.6 eV too large, while wide-gap BN's ionisation energy was 1.5 eV too small. Those tests were all without HSE06."}, "notes": ["The layer's other figures leave out spin–orbit coupling.", "The shortest contact between the crystal's layers is Br–Br.", "The layer was relaxed with about 14 Å of vacuum between its images, keeping its symmetry, and wasn't tested for distortions or unstable vibrations. Its cell is converged to about 0.3% by its stress, with any steps made between relaxations in fixed cells.", "The space group and the ground state are the bulk crystal's, as are the sizes of the errors in the later notes, though their warnings about the method hold for the layer too.", "The remaining notes are on the crystal's structure and ground state.", "The gap in r²SCAN+rVV10 is typically 20 to 30% too narrow, by our tests.", "With spin–orbit coupling a gap in r²SCAN+rVV10 is usually too narrow, so it needn't be nearer the real one than the gap without."], "caution": "Some of these results are doubtful; see the notes after them.", "structure": {"free_layer": {"layer_group_in_its_standard_setting": "p-3m1", "cell": {"a": 4.377, "b": 4.377, "gamma": 120.0}, "columns": ["element", "x", "y", "height_Å"], "atoms": [["Sn", 0.6667, 0.3333, -1.903], ["Sn", 0.3333, 0.6667, 1.903], ["Te", 0.0, 0.0, 0.0], ["Br", 0.3333, 0.6667, -3.523], ["Br", 0.6667, 0.3333, 3.523]], "relaxed_in": "r²SCAN+rVV10"}, "bulk_crystal": {"cell": {"a": 4.389, "c": 29.721}, "sites": [["Sn", "6c", 0, 0, 0.3972], ["Te", "3a", 0, 0, 0], ["Br", "6c", 0, 0, 0.2155]], "relaxed_in": "r²SCAN+rVV10", "starting_structure": "a calculated one from the Alexandria database"}}, "values": {"exfoliation_energy_meV_per_Å2": 12.6, "exfoliation_energy_meV_per_atom": 42, "exfoliation_energy_from_a_better_stacking_meV_per_Å2": 12.9, "layer_band_gap_eV": 1.58, "layer_gap_is_direct": true, "layer_valence_top_at": "Γ", "layer_conduction_bottom_at": "Γ", "layer_band_gap_hse06_eV": 1.8, "layer_band_gap_with_spin_orbit_eV": 1.44, "layer_ionisation_energy_eV": 5.96, "layer_electron_affinity_eV": 4.38, "layer_magnetic_order": "none", "layer_thickness_between_outermost_nuclei_Å": 7.05, "layer_strain_when_freed_percent": -0.3, "layer_spacing_in_the_crystal_Å": 9.91, "shortest_contact_between_layers_Å": 3.85}, "ground_state": {"method": "r²SCAN+rVV10", "program": "dft", "energy_above_hull_meV_per_atom": 53, "magnetic_order": "none"}, "notes_on_the_results": {"notes": ["By an estimate from runs of rigid layers, the crystal would gain 0.3 meV/Å² by sliding its layers to another stacking.", "Where the edges lie is less sure than the gap, since other valleys may come close.", "In HSE06, by the DFT code, at the same positions and without spin–orbit coupling, the layer's gap is 1.80 eV, direct or nearly so. The crystal's gap in HSE06 is 1.56 eV.", "In the DFT code's r²SCAN+rVV10, the layer's gap is 1.44 eV with spin–orbit coupling and 1.58 eV without."]}, "run_times": {"this_property": ["r²SCAN+rVV10 single point, 8 runs (5 atoms): from 3 s (108 k-points) to 5 s (25 k-points, cell with vacuum) on 4 vCPUs (AMD EPYC), summing to 34 s.", "r²SCAN+rVV10 relaxation in a fixed cell, 3 runs (5 atoms, 36 k-points, cell with vacuum, 4 steps): 6 to 7 s each on 4 vCPUs (AMD EPYC), summing to 19 s.", "r²SCAN+rVV10 single point with band energies, 4 runs (5 atoms, 36 k-points, cell with vacuum): from 5 s (bands at 8 k-points) to 15 s (bands at 32 k-points) on 4 vCPUs, summing to 35 s.", "HSE06 single point with band energies, 2 runs (5 atoms, bands at 4 k-points): 11 s (100 k-points) and 23 s (36 k-points, cell with vacuum) on 16 vCPUs.", "r²SCAN+rVV10+SOC single point with band energies (5 atoms, 25 k-points, bands at 8 k-points, cell with vacuum): 10 s on 4 vCPUs (AMD EPYC).", "r²SCAN+rVV10+SOC single point with band energies (5 atoms, 25 k-points, with a search for the band edges over many further k-points, cell with vacuum): 12 s on 16 vCPUs (Intel Xeon).", "Together these used 19 vCPU-minutes."]}}